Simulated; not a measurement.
{"formula": "BaCdAsF", "space_group": "P4/nmm", "property": "lattice thermal conductivity", "of": {"temperature_K": 600}, "method": {"name": "the phonons' Boltzmann equation with three-phonon, four-phonon and isotope scattering, and wave-like tunnelling between branches, on forces from r²SCAN", "program": "The DFT code, phono3py 4.13 and FourPhonon 1.3, with our own scripts for the force constants", "known_error": "In our tests near 300 K, some in PBEsol, crystals that were too anharmonic for this method or had imaginary modes came out at 0.3 to 4 times the measured value."}, "notes": ["The crystal is taken as perfectly ordered, and any mixing of its elements on one kind of site, as in a solid solution, would usually lower the conductivity, and greatly if their masses differ widely.", "Wavevectors q are in the reciprocal axes of the conventional cell.", "The remaining notes are on the crystal's structure and ground state.", "The gap in r²SCAN is typically 20 to 30% too narrow, by our tests."], "caution": "Some of these results are doubtful; see the notes after them.", "values": {"conductivity_W_per_m_K": null}, "structure": {"origin_choice": 2, "cell": {"a": 4.426, "c": 9.58}, "sites": [["Ba", "2c", 0.25, 0.25, 0.3467], ["Cd", "2a", 0.75, 0.25, 0], ["As", "2c", 0.25, 0.25, 0.8237], ["F", "2b", 0.75, 0.25, 0.5]], "relaxed_in": "r²SCAN", "starting_structure": "a calculated one from the Materials Project"}, "ground_state": {"method": "r²SCAN", "program": "dft", "energy_above_hull_meV_per_atom": 0, "magnetic_order": "none"}, "notes_on_the_results": {"notes": ["The conductivity isn't settled, since in displacements as large as thermal motion's at 600 K the cubic forces are 32.0% of the harmonic ones, and we trust force constants of the lattice at rest only up to 30%. Its phonons' widths are on average 6.0% of their frequencies. The fitted force constants give no imaginary phonon.", "The solution itself came to 1.53 W/(m K), as a mean over directions. That and the figures below may be far off, and count as no values. In our tests, crystals that were too anharmonic mostly came out at 0.4 to 0.9 times their measured conductivities, but CuI at 4 times. The force constants were fitted to the forces in 90 randomly displaced supercells, with Born charges found by perturbation theory with r²SCAN.", "By direction, the solution came to 1.75 W/(m K) in the plane of a and b, and 1.08 along c.", "The heat capacity is 1.75 MJ/(m³ K). In displacements as large as classical thermal motion's, the cubic forces are 32% of the harmonic ones. The strongest bonds set that figure, which says little of a loosely held atom. Over all the modes, most of which carry little heat, the phonons' widths are on average 6.0% of their frequencies. Four-phonon collisions make 14% of the scattering of those that carry the heat.", "Half of the heat is carried by phonons below 39 cm⁻¹, and nine tenths below 87, in a spectrum that reaches 326. Half is carried by free paths of over 15 nm, in modes that hold 1.2% of the heat capacity. Half is carried by phonons that are faster than 1.9 km/s, and half by those that live longer than 7.1 ps. These medians follow whichever modes still carry the heat, so more scattering can raise them.", "By frequency, in steps of 20 cm⁻¹ from zero, the shares of the heat are 14, 37, 25, 12, 4, 1, 1, 1, 0 and 1%, with 4% above 200. By branch, counted from the lowest at each wavevector, the first 6 carry 24, 19, 31, 4, 5 and 4%, and the other 18 together 12%.", "These are the 8 modes with the largest shares of the heat on this mesh of 1,183 wavevectors, each with its number of equivalent wavevectors, its frequency, speed and lifetime, and their joint share: branch 3 at q = (1/13, 0, 0), ×4, 24 cm⁻¹, 4.1 km/s, 34 ps, 6.0%; branch 3 at q = (0, 0, 1/7), ×2, 16 cm⁻¹, 3.1 km/s, 110 ps, 4.6%; branch 3 at q = (1/13, 0, 1/7), ×8, 29 cm⁻¹, 3.8 km/s, 15 ps, 3.7%; branch 1 at q = (1/13, 0, 1/7), ×8, 14 cm⁻¹, 1.8 km/s, 48 ps, 2.7%; branch 1 at q = (1/13, 0, 0), ×4, 11 cm⁻¹, 1.9 km/s, 59 ps, 2.2%; branch 3 at q = (1/13, 1/13, 0), ×4, 30 cm⁻¹, 3.6 km/s, 18 ps, 2.1%; branch 3 at q = (1/13, 1/13, 1/7), ×8, 35 cm⁻¹, 3.5 km/s, 10 ps, 1.9%; branch 3 at q = (2/13, 1/13, 1/7), ×16, 51 cm⁻¹, 3.2 km/s, 6.0 ps, 1.6%. The modes nearest Γ also stand for the longer waves that the mesh misses, so their shares, and those of the lowest frequencies, depend on the mesh.", "It would be 16% higher without four-phonon scattering, the same with one isotope of each element, and 2% lower by relaxation times, which treat every collision as resisting the flow. Tunnelling between modes gives 8% of it, or 0.13 W/(m K), which is left out of the shares of the heat above. Our own correction for the longest sound waves, which phono3py's mesh samples poorly, gives 11% of the conductivity. In grains of 100 nm, whose walls scatter every phonon, it is 1.20 W/(m K), or 78% as much. That includes 0.13 W/(m K) of tunnelling, which was calculated again with the walls' scattering added to the modes' widths. Of the heat in those grains, tunnelling aside, half is carried below 48 cm⁻¹ and nine tenths below 104, and the lowest three branches carry 67%. With tunnelling, the conductivity within such a grain is 1.41 W/(m K) along a, 1.41 along b and 0.77 along c. Tunnelling isn't calculated again for the mean values without four-phonon scattering and with one isotope of each element, but is held at 0.13 W/(m K).", "By the fitted force constants, the lowest optical mode at Γ is 56 cm⁻¹, moving the atoms mostly perpendicular to c, with 46% of its kinetic energy on Ba and 43% on Cd; and the lowest mode of the waves that double the cell, at Z, is 34 cm⁻¹, moving the atoms mostly perpendicular to c, with 67% of its kinetic energy on Cd and 28% on As. Under 40 cm⁻¹ the fit can be off by tens of cm⁻¹, and can hide a weak instability. A mode can be low because its atoms are heavy, so these shares needn't show which atom is held most loosely.", "At 600 K its phonons are strongly damped. Heat then also shifts their frequencies, which is left out, and can change the value by a third or more.", "A separate calculation of its harmonic spectrum, by frozen waves, found no imaginary mode at its own wavevectors."]}, "run_times": {"this_property": ["Drawing of randomly displaced supercells: 1 s on 4 vCPUs (AMD EPYC).", "r²SCAN single point, 56 runs: from 11 s (40 atoms, 2×2×2 k-mesh) to 30 s (40 atoms, 3×3×3 k-mesh) on 16 vCPUs (AMD EPYC), summing to 14 min.", "r²SCAN single point, 38 runs: from 21 s (24 atoms, 12 k-points) to 48 s (40 atoms, 6 k-points) on 4 vCPUs (AMD EPYC), summing to 18 min.", "r²SCAN DFPT permittivity and Born charges with their ground state (8 atoms, 128 k-points, 432-point k-mesh for the density and further k-points of its own for the field's response): 46 s on 16 vCPUs (AMD EPYC).", "phono3py and FourPhonon, phonon Boltzmann transport with three-phonon scattering and randomly sampled four-phonon processes, after a fit of force constants to given forces (8 atoms, 1,183 three-phonon q-points): 1.9 min on 16 vCPUs (AMD EPYC).", "Together these used 5.6 vCPU-hours."]}}